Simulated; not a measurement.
{"material": "amorphous Fe₅₆Co₂₅B₁₄Zr₅", "nominal_atomic_percent": {"B": 14.0, "Co": 25.0, "Fe": 56.0, "Zr": 5.0}, "how_its_cells_were_made": "The learned potential PET-OMat-S 1.0 cooled 4 melts of about 100 atoms (starting temperature 2600 to 2900 K) at 71 to 79 K/ps, with its pressure corrected to DFT's, to 45% of their starting temperature, and then to 300 K in a few ps. VASP, in r²SCAN at one k-point, with collinear spin from a ferromagnetic start, then relaxed each glass's atoms and volume at 0 K. So fast a quench leaves more disorder than a real glass has, and the composition may really crystallise or unmix.", "cell": "Number 2 of 4. One cell's values scatter about the glass's.", "atoms_in_the_cell": {"B": 14, "Co": 26, "Fe": 57, "Zr": 5}, "structure": {"method": "A learned potential's quench, relaxed in r²SCAN by VASP.", "cubic_cell_side_angstrom": 10.493, "positions_angstrom": {"B": [[1.52, 0.35, 6.89], [2.84, 5.06, 3.36], [6.34, 10.42, 3.75], [0.25, 8.4, 2.73], [2.93, 3.53, 10.22], [6.06, 6.09, 4.09], [2.62, 8.14, 7.2], [7.45, 0.79, 9.1], [2.49, 3.21, 8.54], [0.35, 5.32, 8.81], [9.27, 1.21, 4.67], [1.93, 6.81, 0.4], [3.26, 6.56, 7.44], [5.83, 3.08, 3.78]], "Co": [[6.9, 4.39, 4.82], [5.46, 7.51, 10.25], [2.23, 10.13, 10.21], [1.2, 5.06, 4.73], [0.66, 8.35, 0.39], [4.04, 8.54, 5.66], [2.35, 1.21, 3.3], [6.15, 4.48, 2.27], [9.46, 9.6, 1.56], [8.1, 7.98, 0.23], [1.14, 6.68, 7.32], [6.69, 8.67, 6.76], [2.84, 2.01, 7.02], [10.25, 9.8, 4.17], [1.26, 9.03, 6.04], [7.09, 1.67, 4.61], [8.2, 3.3, 2.99], [8.01, 5.99, 3.38], [2.35, 5.22, 9.03], [4.0, 0.57, 1.42], [4.89, 3.07, 0.46], [5.83, 1.06, 10.31], [10.41, 3.03, 4.18], [9.47, 5.95, 7.24], [6.83, 2.64, 8.58], [2.6, 6.72, 5.3]], "Fe": [[2.05, 1.9, 0.97], [0.91, 9.12, 8.42], [1.52, 3.79, 2.31], [2.07, 8.62, 3.9], [2.56, 3.09, 4.76], [3.14, 0.33, 5.42], [7.75, 6.92, 5.58], [0.84, 3.37, 9.83], [8.22, 0.49, 2.92], [9.92, 0.35, 6.84], [4.59, 3.6, 8.72], [4.21, 9.57, 3.36], [8.55, 2.59, 6.18], [10.08, 4.96, 2.88], [9.2, 2.01, 8.84], [4.51, 4.68, 4.46], [6.29, 6.81, 1.92], [8.02, 9.83, 5.1], [3.53, 1.52, 9.48], [0.88, 1.18, 5.15], [4.78, 8.24, 7.94], [3.36, 8.29, 1.34], [1.6, 6.63, 2.54], [4.82, 5.92, 8.55], [8.42, 8.31, 3.28], [9.43, 8.37, 6.9], [6.76, 9.37, 9.2], [8.35, 5.19, 1.12], [6.26, 1.81, 2.13], [5.19, 6.39, 6.11], [9.86, 7.14, 9.31], [9.66, 7.02, 1.72], [4.43, 9.63, 9.97], [4.67, 1.35, 3.84], [1.59, 9.94, 1.98], [3.14, 4.62, 6.74], [9.13, 9.73, 9.14], [0.12, 0.62, 0.15], [3.94, 3.2, 2.57], [4.16, 6.91, 3.46], [10.38, 7.18, 4.63], [2.82, 7.69, 9.33], [6.12, 8.22, 4.26], [9.78, 3.04, 1.08], [0.44, 5.43, 0.49], [3.12, 10.04, 7.85], [1.11, 1.3, 8.64], [5.54, 10.35, 5.64], [7.57, 0.55, 7.11], [7.36, 7.15, 8.47], [6.44, 5.31, 10.18], [9.03, 4.44, 9.35], [10.46, 1.26, 2.64], [5.33, 0.57, 8.01], [7.34, 3.13, 0.35], [9.22, 4.84, 5.18], [8.21, 0.9, 0.53]], "Zr": [[0.53, 3.6, 7.03], [5.21, 2.61, 6.2], [6.32, 9.47, 1.52], [3.82, 5.49, 0.91], [7.13, 4.78, 7.36]]}}, "density": {"method": "The volume that VASP's r²SCAN gave after the learned potential's quench.", "known_error": "Against 31 measured amorphous metals it was 3% high on average, and its root-mean-square error in a change was 9%.", "g_per_cm3": 7.65}}